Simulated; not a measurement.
{"step": "H2O2* → 2 OH*", "covered_by": "acac*, 5 in the cell, or 3.1 a nm²", "abbreviations": {"acac": "acetylacetonate, C5H7O2"}, "face": "Ir(111)", "about": "Part of a network of reactions for the thermal atomic layer deposition of Ir on itself. In rev-vdW-DF2's tests of this slab with Cl, CO and an adatom, a finer k-mesh than the energies' moved an energy of adsorption by up to 0.02 eV (1.0%), a wider cell (where the site was the same) by 0.05 eV (2.3%), and more held layers by 0.06 eV (2.9%), where the percentages are of those energies' mean size.", "method": "Plane-wave PAW DFT in our DFT code. rev-vdW-DF2 made the structures and vibrations, from starts that learned potentials proposed, and r²SCAN+rVV10, optB88-vdW and RPBE are single points on those structures. optB88-vdW is close kin to rev-vdW-DF2, so their agreement shows little. RPBE has no dispersion, so it binds large fragments too weakly, to the slab and to each other. A star marks what is adsorbed. Energies are electronic, with no zero-point energy unless they say so. PET-MAD ran with D3 dispersion. The slab is Ir150, with its lowest 100 atoms held, in a cell of 1.61 nm² by 30 Å, with a dipole correction. Its k-mesh is 2×2 shifted for structures and 3×3 shifted for energies, which are extrapolated from a Gaussian smearing of 0.2 eV. Each energy had a search for lower electronic states. rev-vdW-DF2's also tested for a magnet, and the other methods have spin only where it found one. In a bond or a structure the slab's atoms are marked (s) and the layer's (l), and z is from the slab's highest atom under the layer alone. Atoms count as bonded within 1.22 times the sum of their covalent radii plus 0.1 Å, and hollows of different stacking aren't told apart. Wavenumbers are with the slab held still, so by the reduced mass the stretch of a bond to one of its atoms is too low, by up to about half where that atom is much the lighter. The layer is held still too, so the stretch of a heavy atom's bond to one of its light atoms can be several times too low. The layer's copies are spectators, and whatever the equation names is added to them. Every structure has that same count, which stay whole on the slab but are arranged anew, and its energy is taken against the layer alone, as its own search arranged it, which needn't be the lowest way. What is added can squeeze the spectators into the rest of a small cell, which can cost more than on a wide face at this coverage. Only a metal atom that is added, bare or in a complex, may bond to spectators, and not if one of its ligands is their like. Any other bond to one counts as another species, and so as another step. Whether such a layer would form, or last at a process's temperature, isn't tested here. Each reactant and product is at its lowest found, in a cell of its own with the whole layer.", "the_layer_alone_in_rev-vdW-DF2": {"copies_by_their_bonds": {"C to 1 Ir; O to 1 Ir (×2)": 3, "C to 1 Ir (×2); O to 1 Ir (×2)": 2}}, "search": "The learned potential PET-MAD began 18 scans and 40 guesses with the bonds half made, tried tops in 112 further arrangements of the spectators, and refined the lowest. DFT tried 3 of its lowest paths, and a lower one may exist. Moves between sites, of the spectators too, are taken to be faster than the step.", "known_errors": ["Against 15 barriers of small molecules on Ru, Rh, Ir and NiAl, derived from measurements (three are those of functionals that match molecular beams, one of them RPBE), the mean absolute error was 0.41 eV (46% of the mean size) in rev-vdW-DF2, 0.50 (55%) in r²SCAN+rVV10, 0.35 (39%) in optB88-vdW and 0.16 (18%) in RPBE. On average rev-vdW-DF2 put the 7 from the gas 0.56 eV (77%) too low, the 5 splittings on the surface 0.29 eV (31%) too low and the 3 recombinations 0.28 eV (22%) too high. In rev-vdW-DF2, 29 differences between them of over 0.2 eV (0.87 on average) were 58% off, and 86% had the right sign. So rev-vdW-DF2 missed our pass mark (0.2 eV and 25%, with differences under 50% off and 85% right in sign). RPBE met it. Trends between faces are barely tested. No measured case had a halogen, a precursor or a large ligand, or was on Mo or a silicide.", "That check is of clean faces. Among spectators only two values were checked, water's binding among O on Ru and CO's barrier to burning among O on Rh (with 0.44 of a layer, against the measured 0.5), and the mean absolute error was 0.18 eV (20% of the mean size) in rev-vdW-DF2, 0.33 (37%) in r²SCAN+rVV10, 0.18 (21%) in optB88-vdW and 0.27 (30%) in RPBE. These are too few for a pass.", "A lower arrangement may exist. A fragment that is no step's reactant has seldom had such a start.", "Of 161 random states and tops on covered faces, a search twice as long from another seed found one lower by over 0.1 eV for 29 (18%), by 1.12 eV at most, and only a higher one for 25. It found one for 1 of the 2 that had none.", "In 14 random cases with no spin in the narrower cells, VASP's r²SCAN+rVV10 gave the saddles' heights over their two ends within 0.008 eV of this program's on average (1.0% of their mean size), and 0.04 eV at worst."], "outcome": "On the lowest proposed path DFT couldn't converge this step's saddle, so the barrier is only an estimate, which may be too high or too low. The top is no stationary point: DFT relaxed it with its reacting coordinates held where PET-MAD's path was highest, and with springs on any other bond within the adsorbate that was about to part. ", "top_above_the_reactants_eV": {"clean": {"rev-vdW-DF2": 0.07, "r²SCAN+rVV10": 0.11, "optB88-vdW": 0.07, "RPBE": 0.14}}, "top_above_the_free_molecule_eV": {"clean": {"rev-vdW-DF2": -0.59, "r²SCAN+rVV10": -0.73, "optB88-vdW": -0.6, "RPBE": 0.07}}, "top_above_the_products_eV": {"clean": {"rev-vdW-DF2": 2.45, "r²SCAN+rVV10": 2.7, "optB88-vdW": 2.44, "RPBE": 2.22}}, "reaction_energy_eV": {"covered": {"rev-vdW-DF2": -2.58, "r²SCAN+rVV10": -2.87, "optB88-vdW": -2.56, "RPBE": -1.77, "range": "1.10 eV, 45% of their mean size (0.31 eV without RPBE)", "signs": "agree"}, "clean": {"rev-vdW-DF2": -2.38, "r²SCAN+rVV10": -2.59, "optB88-vdW": -2.38, "RPBE": -2.07}}, "in_rev-vdW-DF2": {"apart": {"H2O2*": "it lies clear of the slab", "OH*": "O to 1 Ir"}, "at_the_top": {"bonds_to_the_slab_Å": {"O1–Ir(s)": [2.23]}, "own_bonds_Å": {"O1–H2": 1.01, "O1–O3": 1.47, "O3–H4": 1.0}, "bader_charge_e": -0.01, "bader_charges_e": {"O1": -0.6, "H2": 0.61, "O3": -0.55, "H4": 0.53}, "work_function_eV": {"the_layer_alone": 3.24, "with_it": 3.28}, "wavenumbers_cm-1": "115 149 201 254 289 345 757 914 1351 1355 2930 3115", "to_the_nearest_spectators_Å": ["H2–O(l) 1.68", "O1–H(l) 2.24", "O3–H(l) 2.35"], "structure_Å": "O1 0.00 0.00 2.11; H2 0.16 1.00 2.19; O3 -1.24 -0.21 2.88; H4 -1.92 -0.17 2.13; Ir(s) -0.03 -0.24 -0.10; O(l) 1.11 2.37 1.95; H(l) 2.17 0.40 2.52; H(l) -0.71 -2.41 3.51"}}, "notes": ["H2O2* is bound differently on the clean face (O to 1 Ir), so the two faces' values are of unlike states.", "Some of the clean face's values are from a cell of another width."], "doubts": ["The barrier to getting through the layer from the gas has no estimate here, and may be what limits this step.", "Some of these results are doubtful; see the notes after them."], "notes_on_the_results": {"doubts": ["In rev-vdW-DF2 1 of 4 starts of OH* didn't stay as they were. The lowest of those bonded to a spectator, or changed or pushed off one, 0.08 eV below the given state, which may be short-lived."]}, "run_times": ["a search for a fragment's layers with the learned potential PET-MAD (276 atoms): 7,503 s on 16 vCPUs (AMD EPYC).", "anneals by molecular dynamics, and relaxations with a learned potential, and not DFT (220 atoms): 168 s on one shared H100.", "relaxations with a learned potential, and not DFT (220 atoms): 5 s on one shared H100.", "rev-vdW-DF2 relaxation of a slab in our DFT code, 5 runs (220 atoms): 433 to 1,592 s each on 16 vCPUs (AMD EPYC, Intel Xeon).", "a run of our DFT code that needed more memory (220 atoms): 724 s on 32 vCPUs (AMD EPYC).", "rev-vdW-DF2 single point on a slab in our DFT code, with a search for lower electronic states (220 atoms): 925 s on 60 vCPUs (Intel Xeon).", "a search for a fragment's poses with the learned potential PET-MAD (154 atoms): 381 s on 16 vCPUs (AMD EPYC).", "a search for a step's saddles with the learned potential PET-MAD, 2 runs (154 to 224 atoms): 4,136 to 6,405 s each on 16 vCPUs (Intel Xeon).", "a search for a fragment's poses among spectators with the learned potential PET-MAD (224 atoms): 1,708 s on 16 vCPUs (Intel Xeon).", "rev-vdW-DF2 search for a saddle and its ends in our DFT code, with the learned potential PET-MAD choosing the steps (224 atoms): 38,445 s on 16 vCPUs (Intel Xeon).", "rev-vdW-DF2 single point on a slab in our DFT code, with a search for lower electronic states, 2 runs (220 to 224 atoms): 1,268 to 3,268 s each on 32 vCPUs (AMD EPYC, Intel Xeon).", "r²SCAN+rVV10 single point on a slab in our DFT code, with a search for lower electronic states, 2 runs (220 to 224 atoms): 441 to 532 s each on 32 vCPUs (AMD EPYC).", "optB88-vdW single point on a slab in our DFT code, with a search for lower electronic states, 2 runs (220 to 224 atoms): 174 to 193 s each on 32 vCPUs (AMD EPYC, Intel Xeon).", "RPBE single point on a slab in our DFT code, with a search for lower electronic states, 2 runs (220 to 224 atoms): 128 to 131 s each on 32 vCPUs (AMD EPYC).", "rev-vdW-DF2 single point on a slab in our DFT code, with a search for lower electronic states (220 atoms): 176 s on 16 vCPUs (AMD EPYC).", "rev-vdW-DF2 force constants of an adsorbate by finite differences in our DFT code (224 atoms): 4,425 s on 16 vCPUs (Intel Xeon)."]}